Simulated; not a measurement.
{"material": "amorphous Al₀.₇B₀.₃O₁.₂₉N₀.₁₄ on GaN", "family": "amorphous insulators on GaN and silicon carbide", "design": {"channel": "GaN", "host": "Al", "guest": "B", "share": 0.3, "nitrogen": 0.1}, "what": "one cell of amorphous Al₀.₇B₀.₃O₁.₂₉N₀.₁₄", "formula": "Al37B16N7O69", "method": "Quenched from the melt with the learned potential PET-MAD, which also gave the vibrations, and relaxed with its cell in r²SCAN (our DFT code). The gap with vibrations is from one snapshot, so its difference from the gap at rest is noisy. A gap is at Γ. It passes over one filled level for every 20 anions, and up to as many empty ones that are spread over fewer than ten atoms. The optical permittivity is from r²SCAN in VASP.", "check_against_measurements": {"summary": "Barriers for holes were compared with 18 photoemission values from three groups, mostly of simple oxides on GaN. A change of insulator within one group's values was 0.63 eV off, against 1.03 eV for predicting no change, but among the metal oxides alone it was hardly better than predicting no change. Barriers for electrons failed the same check (1.6 eV off, no better than no change), and oxynitrides, the interface's own dipole and the other properties are unchecked.", "properties": {"barrier for holes": {"bar": "missed, with an error in a change of 0.63 eV, where 0.5 was allowed and predicting no change gives 1.03", "least_change_taken_as_resolved": "0.65 eV"}}, "failed": {"barrier for electrons": "an error in a change of 1.63 eV, against a bar of 0.50 and 1.60 for predicting no change"}}, "known_limit": "Against 12 measured cases on GaN and SiC, ten of this method's conduction edges were within about 0.8 eV, as often high as low. MgO's was about 3 eV too low, and that of an oxide of Al and Ti 1.5 eV too high. So a change in the barrier for electrons between insulators was no better than predicting none.", "caveats": ["By our own rule, a cell is partly crystallised if its cations' strongest Bragg peak is over half a perfect crystal's. Glassy ones have 0.15 to 0.4 of it, and some lie between.", "The hybrid's gaps of these glasses can miss those of real films by about 2 eV either way. Silica's is 9.9 eV against a measured 8.9 (Afanas'ev and Stesmans, 2000), and MgO's barriers on GaN are 2.3 eV for holes and 0.1 for electrons, against a measured 1.2 and 2.8 (Supardan and colleagues, 2019)."], "quench_ps": 13.8, "partly_crystallised": false, "density_g_cm3": 2.47, "optical_permittivity_zz": 2.503, "gap_ev": {"r2scan": 4.212, "hse06": 5.288, "dielectric_dependent_pbe0": 7.52, "dielectric_dependent_pbe0_with_vibrations": 7.281}, "cations": {"Al": {"anions_around": 4.351, "median_bond_angstrom": 1.81}, "B": {"anions_around": 3.0, "median_bond_angstrom": 1.382}}, "largest_force_left_ev_angstrom": 0.064, "structure_from_learned_potential": {"lattice_angstrom": [[11.735, 0.0, 0.0], [0.0, 11.735, 0.0], [0.0, 0.0, 11.735]], "sites_fractional": [["O", 0.3291, 0.1644, 0.3354], ["O", 0.1177, 0.5942, 0.5228], ["N", 0.5265, 0.0931, 0.2466], ["Al", 0.5683, 0.2481, 0.202], ["O", 0.273, 0.5215, 0.8894], ["Al", 0.3753, 0.0578, 0.2477], ["O", 0.9843, 0.3109, 0.5497], ["N", 0.9167, 0.6429, 0.3411], ["B", 0.6344, 0.7339, 0.8713], ["O", 0.3364, 0.8846, 0.5639], ["O", 0.9558, 0.7463, 0.5714], ["N", 0.1676, 0.8179, 0.422], ["O", 0.8629, 0.3776, 0.7328], ["O", 0.4153, 0.007, 0.7758], ["B", 0.6342, 0.7875, 0.3761], ["O", 0.9283, 0.0605, 0.4753], ["O", 0.6436, 0.1587, 0.0947], ["Al", 0.2003, 0.4666, 0.2372], ["O", 0.7679, 0.7908, 0.1682], ["B", 0.6956, 0.8748, 0.1968], ["Al", 0.7795, 0.4904, 0.0639], ["Al", 0.2331, 0.6628, 0.8177], ["O", 0.8998, 0.4923, 0.5209], ["B", 0.4722, 0.732, 0.8412], ["Al", 0.8827, 0.7445, 0.0924], ["Al", 0.3297, 0.3314, 0.6369], ["B", 0.3496, 0.0848, 0.0222], ["B", 0.969, 0.8349, 0.6418], ["Al", 0.6996, 0.1421, 0.7584], ["O", 0.7815, 0.4682, 0.9218], ["O", 0.2543, 0.3094, 0.0165], ["Al", 0.8858, 0.7495, 0.8357], ["Al", 0.1891, 0.165, 0.7395], ["Al", 0.0105, 0.3723, 0.0564], ["O", 0.5233, 0.7723, 0.4186], ["Al", 0.8329, 0.3103, 0.2481], ["O", 0.3049, 0.3015, 0.4912], ["B", 0.1473, 0.6144, 0.6347], ["B", 0.3639, 0.2911, 0.9784], ["Al", 0.1938, 0.8442, 0.5755], ["O", 0.3421, 0.6753, 0.4158], ["N", 0.4255, 0.3806, 0.9249], ["O", 0.0534, 0.1492, 0.6828], ["Al", 0.1641, 0.4324, 0.8289], ["O", 0.6775, 0.3445, 0.5635], ["Al", 0.5158, 0.3468, 0.8023], ["B", 0.7972, 0.6403, 0.3399], ["N", 0.8455, 0.3231, 0.4022], ["B", 0.3325, 0.0179, 0.8574], ["Al", 0.8463, 0.1574, 0.4085], ["Al", 0.3625, 0.8313, 0.4281], ["O", 0.3748, 0.5337, 0.0639], ["O", 0.6843, 0.3216, 0.2577], ["O", 0.065, 0.9143, 0.6214], ["O", 0.8847, 0.0646, 0.0412], ["Al", 0.9316, 0.2501, 0.6726], ["Al", 0.2036, 0.2344, 0.1358], ["O", 0.0794, 0.4745, 0.1416], ["Al", 0.3604, 0.3186, 0.3413], ["Al", 0.0805, 0.8015, 0.0133], ["O", 0.2874, 0.1337, 0.6336], ["O", 0.1468, 0.542, 0.7252], ["O", 0.5768, 0.4652, 0.7197], ["O", 0.5368, 0.568, 0.2801], ["O", 0.8266, 0.1533, 0.6955], ["Al", 0.7125, 0.3803, 0.6982], ["O", 0.5485, 0.6546, 0.8883], ["O", 0.694, 0.1509, 0.4224], ["O", 0.1508, 0.7264, 0.9147], ["O", 0.4494, 0.3302, 0.1786], ["Al", 0.563, 0.9746, 0.8069], ["Al", 0.0065, 0.6067, 0.2131], ["B", 0.9115, 0.3814, 0.4905], ["O", 0.164, 0.0596, 0.4609], ["O", 0.3703, 0.9846, 0.9658], ["O", 0.9073, 0.8549, 0.7349], ["O", 0.323, 0.9341, 0.3124], ["Al", 0.547, 0.1341, 0.4037], ["O", 0.4447, 0.2539, 0.7048], ["O", 0.7159, 0.7081, 0.3986], ["Al", 0.7415, 0.0527, 0.0186], ["O", 0.678, 0.0436, 0.8805], ["Al", 0.1919, 0.6693, 0.4063], ["O", 0.1927, 0.7181, 0.6669], ["O", 0.4066, 0.1793, 0.9838], ["B", 0.6422, 0.5445, 0.2297], ["O", 0.5577, 0.8255, 0.8256], ["O", 0.0296, 0.7434, 0.1454], ["O", 0.8697, 0.3714, 0.1165], ["B", 0.4987, 0.4968, 0.6317], ["O", 0.8807, 0.5955, 0.1019], ["Al", 0.9009, 0.4804, 0.8379], ["O", 0.5312, 0.5516, 0.5363], ["O", 0.0995, 0.0229, 0.2183], ["Al", 0.1664, 0.9528, 0.351], ["O", 0.519, 0.2851, 0.3846], ["O", 0.3673, 0.7305, 0.8121], ["Al", 0.2942, 0.1435, 0.4817], ["O", 0.7438, 0.5504, 0.2813], ["O", 0.2147, 0.3157, 0.7481], ["N", 0.2734, 0.0868, 0.1211], ["O", 0.3873, 0.4678, 0.6527], ["O", 0.8811, 0.1628, 0.2556], ["O", 0.6475, 0.8778, 0.3053], ["O", 0.934, 0.8083, 0.9671], ["O", 0.4474, 0.0899, 0.5042], ["O", 0.9321, 0.6163, 0.7999], ["Al", 0.958, 0.6233, 0.4906], ["Al", 0.6792, 0.313, 0.422], ["O", 0.6353, 0.5059, 0.1209], ["Al", 0.0436, 0.0541, 0.5609], ["Al", 0.9704, 0.11, 0.1492], ["O", 0.1513, 0.9293, 0.0448], ["Al", 0.4442, 0.1069, 0.6552], ["O", 0.2128, 0.3189, 0.256], ["N", 0.6635, 0.9627, 0.1206], ["O", 0.233, 0.0731, 0.847], ["B", 0.6081, 0.0611, 0.1593], ["O", 0.5909, 0.063, 0.6878], ["O", 0.1419, 0.5908, 0.2941], ["B", 0.3619, 0.4835, 0.9607], ["O", 0.3438, 0.4732, 0.2967], ["B", 0.1748, 0.0037, 0.1229], ["Al", 0.4823, 0.6216, 0.4182], ["O", 0.7421, 0.7405, 0.8837], ["O", 0.6517, 0.279, 0.8001], ["Al", 0.4477, 0.4803, 0.1814], ["O", 0.0322, 0.4099, 0.9066], ["O", 0.056, 0.2292, 0.0997]]}, "structure_after_r2scan": {"lattice_angstrom": [[11.56, 0.218, -0.049], [0.218, 11.78, 0.034], [-0.049, 0.034, 11.72]], "sites_fractional": [["O", 0.3226, 0.1662, 0.3363], ["O", 0.1186, 0.593, 0.5115], ["N", 0.531, 0.0883, 0.2557], ["Al", 0.5721, 0.2442, 0.2119], ["O", 0.2574, 0.521, 0.898], ["Al", 0.378, 0.0544, 0.2567], ["O", 0.983, 0.3118, 0.5575], ["N", 0.9262, 0.6316, 0.3287], ["B", 0.6386, 0.7397, 0.891], ["O", 0.3304, 0.8796, 0.5598], ["O", 0.9511, 0.7436, 0.5658], ["N", 0.1408, 0.8223, 0.418], ["O", 0.8557, 0.3811, 0.7363], ["O", 0.4171, 0.0026, 0.7757], ["B", 0.6282, 0.7662, 0.369], ["O", 0.9269, 0.0612, 0.4806], ["O", 0.6496, 0.1558, 0.1067], ["Al", 0.2266, 0.484, 0.2048], ["O", 0.7789, 0.7874, 0.1655], ["B", 0.6929, 0.8622, 0.1904], ["Al", 0.7798, 0.4999, 0.0667], ["Al", 0.2361, 0.6611, 0.8073], ["O", 0.8982, 0.4959, 0.5224], ["B", 0.4794, 0.7245, 0.8454], ["Al", 0.8884, 0.7478, 0.0749], ["Al", 0.32, 0.3288, 0.6411], ["B", 0.3588, 0.085, 0.0258], ["B", 0.9592, 0.8325, 0.6352], ["Al", 0.6975, 0.1427, 0.7667], ["O", 0.7707, 0.4741, 0.9246], ["O", 0.2549, 0.3051, 0.0197], ["Al", 0.8838, 0.7559, 0.8325], ["Al", 0.1865, 0.1656, 0.7459], ["Al", 0.0124, 0.376, 0.0569], ["O", 0.526, 0.756, 0.4273], ["Al", 0.8332, 0.3184, 0.2515], ["O", 0.3008, 0.302, 0.4942], ["B", 0.1489, 0.6114, 0.6238], ["B", 0.3679, 0.2893, 0.986], ["Al", 0.1877, 0.8393, 0.567], ["O", 0.3331, 0.6837, 0.4096], ["N", 0.4217, 0.3847, 0.9351], ["O", 0.0508, 0.1455, 0.689], ["Al", 0.1528, 0.4361, 0.8259], ["O", 0.6729, 0.3422, 0.5671], ["Al", 0.5072, 0.3513, 0.8072], ["B", 0.8057, 0.6397, 0.3203], ["N", 0.8448, 0.3279, 0.4061], ["B", 0.3377, 0.0167, 0.8615], ["Al", 0.8512, 0.1628, 0.4098], ["Al", 0.3817, 0.826, 0.4324], ["O", 0.3413, 0.5138, 0.0878], ["O", 0.6813, 0.3304, 0.2617], ["O", 0.0584, 0.9086, 0.625], ["O", 0.89, 0.0693, 0.0446], ["Al", 0.9285, 0.252, 0.6788], ["Al", 0.211, 0.2384, 0.1459], ["O", 0.089, 0.4788, 0.1281], ["Al", 0.3598, 0.322, 0.3488], ["Al", 0.0897, 0.8093, 0.0053], ["O", 0.2854, 0.1387, 0.6374], ["O", 0.1444, 0.5427, 0.7184], ["O", 0.5667, 0.4665, 0.7203], ["O", 0.5396, 0.582, 0.2715], ["O", 0.8244, 0.1578, 0.7032], ["Al", 0.7044, 0.3786, 0.702], ["O", 0.555, 0.6628, 0.9169], ["O", 0.6983, 0.1544, 0.4236], ["O", 0.1639, 0.7425, 0.9014], ["O", 0.4527, 0.3254, 0.1735], ["Al", 0.5679, 0.971, 0.809], ["Al", 0.0173, 0.607, 0.1977], ["B", 0.9104, 0.3846, 0.495], ["O", 0.1628, 0.0602, 0.4668], ["O", 0.383, 0.9849, 0.9687], ["O", 0.8878, 0.8542, 0.723], ["O", 0.3264, 0.9319, 0.3212], ["Al", 0.5511, 0.132, 0.4112], ["O", 0.4402, 0.2544, 0.7124], ["O", 0.7245, 0.6972, 0.3895], ["Al", 0.7453, 0.0522, 0.0248], ["O", 0.6786, 0.0418, 0.8866], ["Al", 0.182, 0.679, 0.3923], ["O", 0.1971, 0.7119, 0.656], ["O", 0.4152, 0.1781, 0.9871], ["B", 0.6387, 0.5559, 0.2147], ["O", 0.5627, 0.8202, 0.8245], ["O", 0.0363, 0.7441, 0.1315], ["O", 0.8712, 0.3793, 0.1208], ["B", 0.4845, 0.4915, 0.63], ["O", 0.8909, 0.5992, 0.082], ["Al", 0.8901, 0.4848, 0.8403], ["O", 0.5115, 0.5335, 0.5274], ["O", 0.1048, 0.0274, 0.219], ["Al", 0.1659, 0.9547, 0.3548], ["O", 0.5173, 0.2811, 0.3851], ["O", 0.38, 0.7081, 0.8016], ["Al", 0.2903, 0.145, 0.4842], ["O", 0.7504, 0.563, 0.2434], ["O", 0.2063, 0.3157, 0.7518], ["N", 0.2812, 0.0869, 0.1237], ["O", 0.3737, 0.4648, 0.6599], ["O", 0.885, 0.1706, 0.2585], ["O", 0.6244, 0.8479, 0.2856], ["O", 0.9425, 0.8204, 0.9553], ["O", 0.4479, 0.0908, 0.5089], ["O", 0.9247, 0.6188, 0.8022], ["Al", 0.9564, 0.6219, 0.4829], ["Al", 0.6774, 0.3151, 0.4252], ["O", 0.6187, 0.5041, 0.1122], ["Al", 0.0422, 0.0509, 0.5682], ["Al", 0.9752, 0.1161, 0.1525], ["O", 0.1611, 0.9312, 0.0476], ["Al", 0.4438, 0.1088, 0.6603], ["O", 0.2306, 0.3402, 0.2509], ["N", 0.6668, 0.9592, 0.1217], ["O", 0.2361, 0.0746, 0.8537], ["B", 0.6122, 0.0567, 0.1668], ["O", 0.5933, 0.0628, 0.6923], ["O", 0.1607, 0.6003, 0.2722], ["B", 0.3411, 0.4751, 0.9722], ["O", 0.3734, 0.4773, 0.3142], ["B", 0.1828, 0.0062, 0.1247], ["Al", 0.4532, 0.5898, 0.402], ["O", 0.7478, 0.7487, 0.9082], ["O", 0.6461, 0.2804, 0.8063], ["Al", 0.4654, 0.4721, 0.1771], ["O", 0.0245, 0.4098, 0.9054], ["O", 0.0608, 0.2345, 0.1086]]}, "run_times": ["r²SCAN and HSE06 on the channel's crystal in our DFT code (4 atoms): 11 s on 16 vCPUs (Intel Xeon).", "melt, quench and vibrations of the glass with PET-MAD, 6 runs (129 atoms): 2,394 to 2,671 s each on 4 vCPUs (AMD EPYC).", "r²SCAN relaxation of the glass in our DFT code, 6 runs (129 atoms): 239 to 489 s each on 16 vCPUs (Intel Xeon).", "levels of the glass in our DFT code, once with HSE06 and twice with dielectric-dependent PBE0, 6 runs (129 atoms): 213 to 372 s each on 16 vCPUs (Intel Xeon).", "melt and quench of the insulator on the channel with PET-MAD, 10 runs (315 atoms): 773 to 2,703 s each on 16 vCPUs (AMD EPYC, Intel Xeon).", "r²SCAN relaxation of the stack in our DFT code, 10 runs (405 atoms): 386 to 675 s each on 16 vCPUs (AMD EPYC, Intel Xeon)."]}